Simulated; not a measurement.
{"formula": "BiFe2Si2O9", "space_group": "P1", "property": "relaxed structure and formation energy", "method": {"name": "r²SCAN+U+rVV10 (U = 2.5 eV on Fe)", "program": "dft", "known_error": "On oxides and halides with a U in our tests, it missed measured formation enthalpies by 0.03 eV per atom and volumes by 2% on average. Its competing phases and elements may have used any of our builds. Put on one zero, their energies agreed within 0.13 meV per atom in nine of ten, but about one magnetic run in fifty ended in another state."}, "notes": ["A learned potential took the relaxation's first steps, and DFT finished it. No distortion of lower symmetry was looked for, except any that an order of spins or orbitals brings, so the crystal may be unstable against one.", "The values with spin–orbit coupling rest on a further run, with no atom moved and the spins started along c. All the others leave it out. In our tests on four compounds of Pb, formation energies lay 0.12 eV per atom below measured enthalpies on average without the coupling, and 0.03 below with it.", "The hull is built from a list of measured and predicted phases of these elements, in the same method. Most of those were relaxed by a learned potential and then loosely by DFT, which in a few left the potential's cell as it was.", "The energies of the metals with a U, and of O₂, F₂ and Cl₂, each have a shift that is fitted to measured formation enthalpies.", "A label such as Fe1 counts that element's sites, in the structure's order.", "In our tests on oxides, the gap in r²SCAN with a U missed measured ones by 0.5 eV on average, and was about as often too wide as too narrow.", "r²SCAN+U+rVV10 can choose the wrong magnetic order, or give one to a crystal that really has none."], "caution": "Some of these results are doubtful; see the notes after them.", "values": {"formation_energy_eV_per_atom": -2.126, "energy_above_hull_meV_per_atom": 82, "band_gap_eV": 1.01, "gap_is_direct": false, "least_direct_gap_eV": 1.2, "density_g_per_cm3": 4.97, "volume_Å3_per_atom": 12.44, "magnetic_order": "ferrimagnetic", "kind_of_order_is_decided_in_this_method": false, "net_moment_μB_per_formula_unit": 1.0, "formation_energy_with_spin_orbit_eV_per_atom": -2.097, "band_gap_with_spin_orbit_eV": 1.0, "dimensions_of_bonding": 2, "is_polar": true, "nearest_neighbours_Å": {"Si–O": 1.6, "Fe–O": 1.73, "Bi–O": 2.11}, "neighbours": {"Bi": "3 O (2 at 2.11 and 1 at 2.14 Å) [BiO₃ trigonal pyramid]", "Fe1": "6 O at 1.73 to 2.04 Å [FeO₆ octahedron, uneven bonds, angles 81 to 96°]", "Fe2": "6 O at 1.98 to 2.06 Å [FeO₆ octahedron, angles 79 to 99°]", "Si1 and Si2": "4 O at 1.60 to 1.63 Å [SiO₄ tetrahedron, angles 105 to 116°]", "O1, O3 and O7": "2 Fe at 1.92 to 2.00 Å and 1 Bi at 2.11 to 2.14 Å", "O2 and O6": "1 Si at 1.60 Å and 2 Fe at 2.02 to 2.06 Å", "O4, O5 and O9": "2 Si at 1.62 to 1.63 Å (131 to 140° apart)", "O8": "2 Fe at 1.73 and 1.99 Å (101° apart)"}, "shortest_distances_of_other_pairs_Å": {"Fe–Fe": 2.88, "Si–Si": 2.97, "Fe–Si": 3.21, "Bi–Fe": 3.61, "Bi–Si": 3.91}, "lowest_mixture_of_other_formulas": [{"formula": "Fe2O3", "space_group": "R-3c", "share_of_atoms": 0.357, "formation_energy_eV_per_atom": -1.715, "structure_is_from": "the Materials Project"}, {"formula": "Bi4Si3O12", "space_group": "I-43d", "share_of_atoms": 0.339, "formation_energy_eV_per_atom": -2.262, "structure_is_from": "the Materials Project"}, {"formula": "SiO2", "space_group": "P3_221", "share_of_atoms": 0.268, "formation_energy_eV_per_atom": -3.09, "structure_is_from": "the Materials Project"}, {"formula": "O2", "share_of_atoms": 0.036}], "energy_above_that_mixture_meV_per_atom": 82}, "structure": {"cell": {"a": 5.147, "b": 5.186, "c": 7.639, "alpha": 95.53, "beta": 96.46, "gamma": 119.22}, "sites": [["Bi", "1a", 0, 0, 0], ["Fe", "1a", 0.4322, 0.7516, 0.2823], ["Fe", "1a", 0.7521, 0.4262, 0.2756], ["Si", "1a", 0.2155, 0.5515, 0.6498], ["Si", "1a", 0.5533, 0.2075, 0.6474], ["O", "1a", 0.0682, 0.7021, 0.148], ["O", "1a", 0.1315, 0.5085, 0.4372], ["O", "1a", 0.3927, 0.4009, 0.1324], ["O", "1a", 0.4022, 0.9069, 0.738], ["O", "1a", 0.4178, 0.4111, 0.7224], ["O", "1a", 0.4992, 0.1327, 0.4342], ["O", "1a", 0.6943, 0.0454, 0.1435], ["O", "1a", 0.7244, 0.7502, 0.4186], ["O", "1a", 0.9122, 0.3941, 0.7378]], "relaxed_in": "r²SCAN+U+rVV10 (U = 2.5 eV on Fe)", "before_relaxation": {"source": "a calculated one from the Alexandria database", "space_group": "Cm", "cell": {"a": 5.313, "b": 9.006, "c": 8.032, "beta": 101.17}, "sites": [["Bi", "2a", 0, 0, 0], ["Fe", "4b", 0.0848, 0.3372, 0.2696], ["Si", "4b", 0.3715, 0.1716, 0.6256], ["O", "2a", 0.3796, 0, 0.692], ["O", "2a", 0.3939, 0, 0.1272], ["O", "2a", 0.7276, 0, 0.4033], ["O", "4b", 0.1502, 0.254, 0.711], ["O", "4b", 0.3134, 0.1901, 0.4209], ["O", "4b", 0.3695, 0.3193, 0.1355]]}}, "notes_on_the_results": {"notes": ["The crystal's relaxation began in space group Cm with 14 atoms in the primitive cell, and didn't keep that symmetry.", "Through its 3 O, Bi shares corners with 6 Fe. Through its 6 O, each Fe shares edges with 3 Fe, and corners with 3 Bi and 2 Si. Through its 4 O, each Si shares corners with 2 Fe and 3 Si (Si–O–Si 131 to 140°).", "The strongest bonds, judged by their lengths, form layers, and the shortest contact between those is O–O at 3.14 Å.", "The formation energy is relative to rhombohedral Bi, Fe's fitted energy, diamond Si and O₂'s fitted energy.", "No other structure of this formula was found to lie lower.", "The magnetic order is undecided, since the lowest states are too close to rank with confidence.", "The gap depends on the order: in r²SCAN+U+rVV10 and on the same k-points, another state, with opposed spins and no net moment, has a gap that is 0.15 eV wider.", "Against the structure on which the magnetic orders were first compared, the lowest one's relaxation shifts atoms by up to 0.12 Å.", "Occupations of the d shells' natural orbitals, out of 1 for each spin, with U = 2.5 eV on Fe: Fe2, majority 1.00 × 3, 0.99 × 2 and minority 0.27, 0.23, 0.10, 0.09, 0.08; Fe1, majority 1.00, 0.99 × 3, 0.71 and minority 0.36, 0.26, 0.22, 0.18, 0.10.", "The electrons with a U may settle in several states, and this is the lowest that a search found in this cell.", "The band gap runs from the top of the valence bands at the zone-boundary point k = (0.5, −0.5, 0) in the majority spin to the bottom of the conduction bands at the zone-boundary point k = (0.5, 0, 0) in the other. The least direct gap within one spin lies at the zone-boundary point k = (0.5, 0, −0.5). Here k is in the reciprocal axes of the conventional cell."]}, "run_times": {"relaxation_and_ground_state": ["The learned potential PET-OMat, first guess at the structure, which DFT may not use (14 atoms): 16 s on 4 vCPUs (AMD EPYC).", "r²SCAN+U+rVV10 single point, 4 runs (14 atoms): from 11 s (135 k-points, light settings) to 35 s (63 k-points, spin-polarised) on 4 vCPUs (AMD EPYC), summing to 90 s.", "r²SCAN+U+rVV10 single point, 47 runs: from 9 s (14 atoms, 120 k-points, light settings) to 52 s (14 atoms, 384 k-points, spin-polarised) on 16 vCPUs (AMD EPYC), summing to 17 min.", "r²SCAN+U+rVV10 search for the lowest filling of the orbitals, 4 runs (spin-polarised, light settings): from 25 s (28 atoms, 8 k-points) to 66 s (14 atoms, 18 k-points) on 4 vCPUs (AMD EPYC), summing to 3.0 min.", "r²SCAN+U+rVV10 relaxation, 15 runs (spin-polarised): from 28 s (14 atoms, 245 k-points, 2 steps) to 1.7 min (28 atoms, 60 k-points, 8 steps) on 16 vCPUs (AMD EPYC), summing to 16 min.", "r²SCAN+U+rVV10 single point with band energies, 3 runs (14 atoms, spin-polarised): from 7 s (40 k-points, bands at 18 k-points) to 44 s (245 k-points, bands at 198 k-points) on 16 vCPUs (AMD EPYC), summing to 85 s.", "r²SCAN+U+rVV10+SOC single point with band energies (14 atoms, 40 k-points, bands at 18 k-points): 99 s on 16 vCPUs (AMD EPYC).", "Together these used 9.8 vCPU-hours."]}}